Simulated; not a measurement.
{"formula": "YMnCoSi2", "space_group": "I-4m2", "property": "magnetocrystalline anisotropy and orbital moments", "method": {"name": "r²SCAN with spin–orbit coupling, in the projected form, by second variation, summed by tetrahedra", "program": "dft", "known_error": "On 20 ferromagnetic metals in our tests, given their measured structures and orders, it had the measured easy direction for 16 and the anisotropy constant within a factor of two for 10, but another order can reverse its sign. r²SCAN has no unique form for spins that can tilt. On 60 random magnets with small cells, in the DFT code but with smearing, older PAW data and coarser k-meshes, the spin–orbit part in its multicollinear form, which we trust less, differed from the projected form's by a median of 21%, and had the other sign for 6. In the projected form, second variation came within 10% of self-consistent runs for 56 of the 58 of those that had both."}, "notes": ["These values belong to the calculated collinear order, which may well not be the real one, and another order would have others.", "The anisotropy is for 0 K, and includes the dipolar energy. We haven't tested the orbital moments against measurements.", "The remaining notes are on the crystal's structure and ground state.", "r²SCAN puts the magnetic metals Cr, Fe and Co too low in energy beside many of their compounds, so one that has been made can seem unstable, most of all where that element is among its competing phases.", "r²SCAN can give a metal moments that are too large, or that the real one lacks, and can choose the wrong order."], "caution": "Some of these results are doubtful; see the notes after them.", "values": {"anisotropy_constant_MJ_per_m3": -0.21, "anisotropy_energy_meV_per_magnetic_atom": -0.051, "easy_plane_at_right_angles_to": "c", "direction_is_clear_of_the_k_point_error": true, "field_that_turns_it_out_of_the_plane_T": 1.0, "spin_magnetisation_T": 0.53, "orbital_moments_μB": {"spins along c": {"Mn": 0.016, "Co": 0.005}, "spins along a": {"Mn": 0.021, "Co": 0.026}}}, "structure": {"cell": {"a": 3.889, "c": 10.178}, "sites": [["Y", "2a", 0, 0, 0], ["Mn", "2c", 0, 0.5, 0.25], ["Co", "2d", 0, 0.5, 0.75], ["Si", "4e", 0, 0, 0.3813]], "relaxed_in": "r²SCAN", "starting_structure": "a calculated one from the Open Quantum Materials Database"}, "ground_state": {"method": "r²SCAN", "program": "dft", "energy_above_hull_meV_per_atom": 22, "magnetic_order": "ferromagnetic", "kind_of_order_is_decided_in_this_method": false}, "notes_on_the_results": {"notes": ["Spin–orbit coupling is added to the collinear state by second variation. In r²SCAN the spin moments within atomic spheres are Mn 3.00, Co 0.51, Si −0.06 μB. The magnetic atoms are taken to be those of Mn and Co.", "The spins lie in the plane at right angles to c. Along c they cost 0.051 meV per magnetic atom more, so K = −0.210 MJ/m³, to within about 0.005 from the k-points and how they are summed.", "In meV per magnetic atom, the energy along a less that along c is made of −0.0317 from spin–orbit coupling in second variation with smearing, −0.0024 from removing the smearing and −0.0165 from the dipolar fields between the atoms (without a sample's shape). Half the change in each element's spin–orbit energy is Y −0.0024, Mn +0.1125, Co −0.1425, Si +0.0001. That splits what two elements cause together equally between them, and would add up to the first part if second order were exact.", "Orbital moments are means over a site's atoms, projected on orthogonalised (Löwdin) atomic orbitals, in second variation, and positive where parallel to the atom's spin.", "As a magnet it has no easy axis, and so no magnetic hardness.", "The elements' parts nearly cancel, so second variation may be far off a self-consistent result.", "The dipolar part is summed over the spin density of the run without spin–orbit coupling. It leaves out each atom's field on itself, taking an atom to be all the points that lie nearest to it. With touching spheres as the atoms, it would be −0.0148 meV per magnetic atom, in place of −0.0165.", "In its projected form, r²SCAN sees the spin density only along the direction that is being tested, so a tilt of the spins away from that direction has no exchange field.", "The finest k-mesh has 4,096 points. The directions' energies are summed on it by tetrahedra, which have no smearing but converge more slowly with the k-mesh. The density, the spin and orbital moments and the elements' shares have a Gaussian smearing of 0.1 eV. The PAW data and the cutoff, of 561 eV, are the defaults of the DFT code.", "The remaining notes are on the crystal's structure and ground state.", "The magnetic order is undecided, since the lowest states are too close to rank with confidence."]}, "run_times": {"this_property": ["r²SCAN single point (5 atoms, 512 k-points, spin-polarised): 33 s on 4 vCPUs (Intel Xeon).", "NumPy and SciPy, dipolar sum over the spin density: 5 s on 4 vCPUs (Intel Xeon).", "r²SCAN single point with force-theorem magnetic anisotropy, continued from the converged state, 2 runs (5 atoms, 512 k-points, spin-polarised): 64 s and 3.1 min (4,096-point k-mesh for the non-self-consistent bands) on 4 vCPUs (Intel Xeon).", "Together these used 19 vCPU-minutes."]}}